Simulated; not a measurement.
{"formula": "Ti2GeN", "space_group": "P6_3/mmc", "property": "phonon-limited electrical resistivity", "method": {"name": "Harmonic phonons and their coupling to the electrons by linear response in r²SCAN, without spin–orbit coupling, and then the Boltzmann equation, whose result our own script scales to the converged plasma energy", "program": "dft", "known_error": "In our tests it gave 0.35 to 1.6 times the measured resistivities of 37 compounds, and typically 0.85 times."}, "notes": ["The mesh of phonons stands for a supercell 12 Å wide. The electrons' smearing of 0.4 eV, with which the phonons were calculated, can hide a weak charge-density wave. For the sums over the Fermi surface, the phonons and their coupling were interpolated onto a much denser mesh.", "The resistivity that is given without an axis is the inverse of the conductivity's mean over directions, the mean free path is a mean too, and the plasma energy a root mean square.", "In our tests on 20 superconductors, λ in r²SCAN was typically 1.5 times the value inferred from experiment."], "caution": "Some of these results are doubtful; see the notes after them.", "values": {"resistivity_300K_microohm_cm": 19, "resistivity_by_axis_300K_microohm_cm": {"a": 15, "c": 42}, "resistivity_rise_300K_percent_per_K": 0.42, "resistivity_77K_microohm_cm": 2.0, "resistivity_of_8nm_wire_along_best_of_three_axes_300K_microohm_cm": 23, "current_weighted_mean_free_path_300K_nm": 5.7, "drude_lifetime_300K_fs": 9.4, "electronic_thermal_conductivity_by_wiedemann_franz_300K_W_per_m_K": 38, "plasma_energy_eV": 5.2, "plasma_energy_by_axis_eV": {"a": 5.9, "c": 3.5}, "root_mean_square_fermi_speed_1e6_m_per_s": 0.52, "states_of_both_spins_at_fermi_level_per_eV_per_atom": 0.48, "electron_phonon_coupling_lambda": 0.46, "transport_electron_phonon_coupling": 0.52, "phonon_energy_below_which_half_of_the_transport_coupling_lies_meV": 28, "phonon_energy_below_which_half_of_the_resistivity_at_77K_lies_meV": 14}, "structure": {"cell": {"a": 3.025, "c": 12.86}, "sites": [["Ti", "4f", "1/3", "2/3", 0.5895], ["Ge", "2c", "1/3", "2/3", 0.25], ["N", "2a", 0, 0, 0]], "relaxed_in": "r²SCAN", "starting_structure": "a calculated one from the Alexandria database"}, "ground_state": {"method": "r²SCAN", "program": "dft", "energy_above_hull_meV_per_atom": 24, "magnetic_order": "none"}, "notes_on_the_results": {"notes": ["In μΩ cm, the resistivity is 1207 times the transport coupling, λ_tr, over the square of the plasma energy in eV, times 0.87 for how fully 300 K excites the phonons, and times 0.96 for the rest: the current favours the states that scatter least, and the bands change within kT of the Fermi level. The rise with temperature and the value at 77 K are by Ziman's formula, which at 77 K lay 10 to 80% above the full Boltzmann equation in our tests.", "The wire is a square one along a, the best of three directions at right angles, whose walls scatter every electron diffusely. Wires in other directions may differ: in our two tests on cubic metals, they gave up to 7% more in NiAl, and about twice as much in ReO₃.", "The mean free path isn't scaled to the converged plasma energy, and its convergence with the mesh for the Fermi surface wasn't checked. With an eighth of the points on the mesh for the Fermi surface, the resistivity comes out 3% lower, and changes by up to 4% along single directions, and the wire's differs by 4%. The full mesh's density of states is within 3% of the converged one. The phonons' own mesh wasn't refined. At q = (0, 0, 0.5) and q = (0.5, 0, 0.5) in the reciprocal axes of the cell that is given, where a distortion would double the primitive cell, the phonons are merely interpolated, so an instability there could be missed."]}, "run_times": {"this_property": ["r²SCAN single point, 2 runs (8 atoms): 7 s (128 k-points) and 9 s (1,024 k-points) on 4 vCPUs (Intel Xeon).", "r²SCAN relaxation (8 atoms, 432 k-points, 5 steps): 14 s on 4 vCPUs (Intel Xeon Platinum 8488C).", "r²SCAN DFPT electron–phonon coupling with its ground state, Boltzmann resistivity and Eliashberg equations (8 atoms, 432 k-points, 16-point q-mesh, 8,192-point fine k- and q-mesh): 23 min on 60 vCPUs (AMD EPYC).", "Together these used 23 vCPU-hours."]}}